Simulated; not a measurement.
{"formula": "Rb3Ag2HAs4O14", "space_group": "P-1", "property": "effective masses", "method": {"name": "r²SCAN without spin–orbit coupling or phonons, as the bare bands' conductivity masses, averaged over each edge's carriers at 300 K", "program": "The DFT code and BoltzTraP2 26.3.1", "known_error": "We have no test on magnets or on bands as narrow as its holes', whose masses depend strongly on the functional, and whose real carriers often hop as small polarons."}, "notes": ["A carrier's mass is the harmonic mean over directions.", "The distance to the next band is the least at one k-point, among the states within 0.1 eV of the edge.", "The moments are held in their order, which a real crystal may have lost at 300 K. Another order, even of nearly the same energy, can halve or double a heavy mass.", "Values are capped at 50 mₑ. A heavier mass is only rough, and the interpolation's noise can make it far too light.", "The remaining notes are on the crystal's structure and ground state.", "r²SCAN can choose the wrong magnetic order, or give one to a crystal that really has none."], "caution": "Some of these results are doubtful; see the notes after them.", "values": {"electron_mass_mₑ": 2.8, "electron_masses_by_direction_mₑ": {"along a": 0.95, "at 16° from c": "over 50", "at 12° from the normal to the ac plane": "over 50"}, "electron_density_of_states_mass_mₑ": 10, "effective_density_of_conduction_states_at_300_K_per_cm3": 8.4e+20, "distance_to_the_next_conduction_band_of_its_spin_eV": 0.0, "hole_mass_mₑ": 4.8, "hole_masses_by_direction_mₑ": {"along a": 1.6, "at 15° from the normal to the ab plane": "over 50", "at 22° from the normal to the ac plane": "over 50"}, "hole_density_of_states_mass_mₑ": 12, "effective_density_of_valence_states_at_300_K_per_cm3": 1e+21, "distance_to_the_next_valence_band_of_its_spin_eV": 0.0}, "structure": {"cell": {"a": 5.755, "b": 6.012, "c": 13.355, "alpha": 91.19, "beta": 100.78, "gamma": 117.46}, "sites": [["Rb", "1a", 0, 0, 0], ["Rb", "2i", 0.2089, 0.8618, 0.5655], ["Ag", "2i", 0.0093, 0.7359, 0.2757], ["H", "1e", 0.5, 0.5, 0], ["As", "2i", 0.4074, 0.4534, 0.3444], ["As", "2i", 0.4336, 0.6934, 0.1448], ["O", "2i", 0.2349, 0.1226, 0.8114], ["O", "2i", 0.2536, 0.3825, 0.6183], ["O", "2i", 0.2677, 0.6287, 0.3783], ["O", "2i", 0.2599, 0.8405, 0.1668], ["O", "2i", 0.2825, 0.1694, 0.3815], ["O", "2i", 0.3333, 0.4177, 0.2074], ["O", "2i", 0.3546, 0.5797, 0.0201]], "relaxed_in": "r²SCAN", "starting_structure": "a calculated one from the Open Quantum Materials Database"}, "ground_state": {"method": "r²SCAN", "program": "dft", "energy_above_hull_meV_per_atom": 5, "magnetic_order": "antiferromagnetic"}, "notes_on_the_results": {"notes": ["Electrons: 0.95 mₑ along a, 240 at 16° from c and 370 at 12° from the normal to the ac plane, with a harmonic mean of 2.83. Their density-of-states mass, with all bands and valleys, is 10.4 mₑ. At the edge's own wavevector, the next band of its spin lies 0.01 eV higher. Among the states within 0.1 eV of the edge, that vertical distance falls to zero.", "Holes: 1.61 mₑ along a, 180 at 15° from the normal to the ab plane and 300 at 22° from the normal to the ac plane, with a harmonic mean of 4.78. Their density-of-states mass, with all bands and valleys, is 11.8 mₑ. At the edge's own wavevector, the next band of its spin lies 0.02 eV lower. Among the states within 0.1 eV of the edge, that vertical distance falls to zero.", "The gap of these bands, 0.92 eV, is well under HSE06's, 2.35, so their edges may be other states than the real ones, or have other shapes.", "The magnetic cell is twice as large as the crystal's primitive cell. That folds the bands, so the next band can be the same one, brought from another wavevector.", "The remaining notes are on the crystal's structure and ground state.", "Without a U, the gap in r²SCAN of a compound with moments on an open d shell can be several times too narrow."]}, "run_times": {"this_property": ["r²SCAN single point with band energies, 8 runs (48 atoms, 60 k-points, spin-polarised): from 27 s (bands at 2 k-points) to 12 min (bands at 264 k-points) on 16 vCPUs, summing to 31 min.", "BoltzTraP2, band interpolation and Boltzmann transport (48 atoms, 8 bands, 554 irreducible k-points): 5 s on 4 vCPUs (AMD EPYC).", "Together these used 8.4 vCPU-hours."]}}